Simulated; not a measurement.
{"formula": "Cd4As2I3", "space_group": "Pa-3", "property": "relaxed structure and ground state", "method": {"name": "HSEsol", "program": "dft", "in_general": "The crystal is relaxed with density functional theory in a plane-wave PAW code, using HSEsol, a hybrid of PBEsol with a quarter of exact exchange at short range, with spin. DFT starts from a learned potential's guess (PET-MAD or PET-OMat) where that lies near the starting structure, and from the starting structure too where the guess goes far. A few collinear magnetic orders are tried wherever a moment survives, and the relaxation keeps the starting symmetry unless such an order lowers it. All this is at 0 K, for perfectly ordered crystals, without zero-point energy, spin–orbit coupling, a Hubbard U or long-range dispersion forces. Here r²SCAN relaxes each crystal first and searches its magnetic orders. HSEsol then relaxes it again on a coarser k-mesh, and its energy is corrected to the usual mesh by the change that r²SCAN shows between the two. In HSE06, where we tested it, that leaves an error of about 2 meV per atom in an insulator, and up to 20 in a metal. Where both functionals give a crystal no moments and a gap of over 0.15 eV, and r²SCAN shows that the coarser mesh displaces its structure, that is corrected in the same way."}, "structure": {"cell": {"a": 12.974}, "sites": [["Cd", "8c", 0.2214, 0.2214, 0.2214], ["Cd", "24d", -0.0011, 0.2448, 0.5354], ["As", "8c", 0.1078, 0.1078, 0.1078], ["As", "8c", 0.4465, 0.4465, 0.4465], ["I", "24d", 0.0616, 0.7374, 0.6859]], "relaxed_in": "HSEsol", "starting_structure": "a measured one from the Crystallography Open Database", "before_relaxation": {"space_group": "Pa-3", "cell": {"a": 12.993}, "sites": [["Cd", "8c", 0.2176, 0.2176, 0.2176], ["Cd", "24d", 0.0048, 0.2417, 0.5341], ["As", "8c", 0.1033, 0.1033, 0.1033], ["As", "8c", 0.4467, 0.4467, 0.4467], ["I", "24d", 0.0631, 0.7433, 0.6862]]}}, "values": {"volume_Å3_per_atom": 30.33, "density_g_per_cm3": 5.96, "formation_energy_eV_per_atom": -0.432, "magnetic_order": "none"}, "measured": ["Measured at an unlisted temperature: a = 12.993 Å (Gallay et al., Acta Crystallographica B, 1975; COD 1001624). The relaxed volume is 0.4% smaller. In the measured cell, the relaxed fractional coordinates put every atom within 0.11 Å of its measured place."], "notes_on_the_results": {"notes": ["Relaxed Cd₄As₂I₃: space group Pa-3, 72 atoms in the primitive cell, 30.33 Å³ per atom, 5.96 g/cm³", "Neighbours: Cd1 has 1 As at 2.55 Å and 3 I at 2.90 Å [CdAsI₃, with angles of 90 and 125°]. Cd2 has 2 As at 2.56 and 2.58 Å (146° apart) and 4 I (2 at 2.99 to 3.21 and 2 at 3.70 to 3.72 Å). As1 has 4 Cd (1 at 2.55 and 3 at 2.56 Å). As2 has 1 As at 2.41 Å and 3 Cd at 2.58 Å. I has 5 Cd (3 at 2.90 to 3.21 and 2 at 3.70 to 3.72 Å). The shortest Cd–Cd distance is 3.79 Å.", "Formation energy: −0.432 eV per atom, from hcp Cd (space group P6_3/mmc), black As (space group Cmce; HSEsol puts this form 19 meV per atom lower than grey As) and solid I₂ (space group Cmce).", "Magnetism: no moments.", "r²SCAN had relaxed the crystal to 31.51 Å³ per atom.", "Band gap (HSEsol): no result, since the search for the band edges couldn't be completed."]}, "run_times": {"this_calculation": ["The learned potential PET-MAD, first guess at the structure, which DFT may not use (72 atoms): 12 s on 4 vCPUs (Intel Xeon).", "r²SCAN single point, 4 runs (72 atoms): from 29 s to 34 s (both of those: 3×3×3 k-mesh) on 16 vCPUs (AMD EPYC), summing to 2.1 min.", "r²SCAN single point, 2 runs (72 atoms, 1 k-point): 25 to 28 s each on 4 vCPUs (AMD EPYC).", "r²SCAN relaxation, 3 runs (72 atoms): from 28 s (1 k-point, 6 steps) to 70 s (3×3×3 k-mesh, 6 steps) on 16 vCPUs (AMD EPYC), summing to 2.3 min.", "HSEsol relaxation (72 atoms, 1 k-point, 7 steps): 21 min on 32 vCPUs (AMD EPYC).", "HSEsol single point (72 atoms, 1 k-point): 4.5 min on 32 vCPUs (Intel Xeon).", "r²SCAN single point with band energies, 3 runs (72 atoms, 4 k-points): from 44 s (bands at 6 k-points) to 77 s (bands at 19 k-points) on 16 vCPUs (AMD EPYC), summing to 3.3 min.", "HSEsol single point with band energies, unfinished (72 atoms, 4 k-points, bands at 1 k-point): 10 h on 32 vCPUs (AMD EPYC).", "Together these used 336 vCPU-hours."]}}